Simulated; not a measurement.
{"formula": "KCaAsCl6", "space_group": "P312", "property": "relaxed structure and formation energy", "method": {"name": "r²SCAN+rVV10", "program": "dft"}, "notes": ["A learned potential took the relaxation's first steps, and DFT finished it. No distortion of lower symmetry was looked for, except any that an order of spins or orbitals brings, so the crystal may be unstable against one.", "The hull is built from a list of measured and predicted phases of these elements, in the same method. Most of those were relaxed by a learned potential and then loosely by DFT, which in a few left the potential's cell as it was.", "The formation energy is relative to bcc K, fcc Ca, grey As and Cl₂ molecules.", "Our list of phases has no other structure of this formula, so none was compared.", "The gap of a halide in r²SCAN+rVV10 is typically 25 to 35% too narrow, by our tests."], "values": {"formation_energy_eV_per_atom": -1.804, "energy_above_hull_meV_per_atom": 62, "cohesive_energy_eV_per_atom": 3.37, "band_gap_eV": 3.82, "gap_is_direct": false, "least_direct_gap_eV": 3.84, "density_g_per_cm3": 2.32, "volume_Å3_per_atom": 29.12, "magnetic_order": "none", "dimensions_of_bonding": 3, "is_polar": false, "nearest_neighbours_Å": {"As–Cl": 2.51, "Ca–Cl": 2.72, "K–Cl": 3.09}, "neighbours": {"K": "6 Cl at 3.09 Å [KCl₆ octahedron, angles 87 to 94°]", "Ca": "6 Cl at 2.72 Å [CaCl₆ octahedron, angles 78 to 95°]", "As": "6 Cl at 2.51 Å [AsCl₆ octahedron, angles 87 to 95°]", "Cl": "1 As at 2.51 Å, 1 Ca at 2.72 Å and 1 K at 3.09 Å"}, "lowest_mixture_of_other_formulas": [{"formula": "KCaCl3", "space_group": "Cmcm", "share_of_atoms": 0.556, "formation_energy_eV_per_atom": -2.634, "structure_is_by_analogy": true}, {"formula": "AsCl3", "space_group": "P2_12_12_1", "share_of_atoms": 0.444, "formation_energy_eV_per_atom": -0.905, "structure_is_from": "the Materials Project"}], "energy_above_that_mixture_meV_per_atom": 62}, "structure": {"cell": {"a": 6.813, "c": 6.519}, "sites": [["K", "1a", 0, 0, 0], ["Ca", "1d", "1/3", "2/3", 0.5], ["As", "1f", "2/3", "1/3", 0.5], ["Cl", "6l", 0.3795, 0.0238, 0.7243]], "relaxed_in": "r²SCAN+rVV10", "before_relaxation": {"source": "a calculated one from the Alexandria database", "space_group": "P312", "cell": {"a": 6.9, "c": 6.905}, "sites": [["K", "1a", 0, 0, 0], ["Ca", "1d", "1/3", "2/3", 0.5], ["As", "1f", "2/3", "1/3", 0.5], ["Cl", "6l", 0.3805, 0.0244, 0.7132]]}}, "notes_on_the_results": {"notes": ["Through its 6 Cl, Ca shares edges with 3 As. Through its 6 Cl, As shares edges with 3 Ca. That count leaves out K.", "No moments survive from a start with parallel spins.", "The band gap is indirect, from A to a point near k = (0.33, 0.33, 0.24). The least direct gap lies at a point near k = (0.33, 0.33, 0.24). Here k is in the reciprocal axes of the conventional cell."], "on_the_method": {"known_error": "On compounds with a large volume per atom in our tests, it missed measured formation enthalpies by 0.06 eV per atom and volumes by 1.7% on average. Its competing phases and elements may have used any of our builds. Put on one zero, their energies agreed within 0.13 meV per atom in nine of ten, but about one magnetic run in fifty ended in another state."}}, "run_times": {"relaxation_and_ground_state": ["The learned potential PET-MAD, first guess at the structure, which DFT may not use (9 atoms): 11 s on 4 vCPUs (AMD EPYC).", "r²SCAN+rVV10 single point, 2 runs (9 atoms): 16 s (150 k-points) and 23 s (4×4×4 k-mesh, spin-polarised) on 4 vCPUs (Intel Xeon).", "r²SCAN+rVV10 relaxation (9 atoms, 4×4×4 k-mesh, 6 steps): 27 s on 4 vCPUs (Intel Xeon).", "r²SCAN+rVV10 single point with band energies, 3 runs (9 atoms, 4×4×4 k-mesh): from 19 s (bands at 21 k-points) to 35 s (bands at 49 k-points) on 4 vCPUs (Intel Xeon), summing to 79 s.", "Together these used 10 vCPU-minutes."]}}